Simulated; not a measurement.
{"material": "amorphous SiO₂/largely crystalline HfO₂ with an oxide layer of 75% Yb and 25% In", "family": "dipole layers between amorphous silica and largely crystalline hafnia", "design": {"dopant": "Yb", "codopant": "In", "share": 25}, "added_cations_1e14_per_cm2": {"In": 1.81, "Yb": 5.44}, "method": "Learned potentials made this structure. NEP89 quenched the two films, and PET-MAD relaxed them, and then, with every mass set to 25 u, melted the middle of the stack at 5000 K, held it at 3200 K for 4.5 ps, cooled it to 1400 K in 9 ps and then to 100 K, and relaxed it. r²SCAN in VASP at 420 eV (PAW, Γ point, dipole correction) then relaxed it for up to 12 steps, towards 0.12 eV/Å. Atoms tagged 0 stayed where the potentials put them, and those tagged 2 moved as one body. A threshold shift is the vacuum step of a blank, which is the same stack with a layer of HfO₂, less this stack's. The learned potential is poor for open 4f shells, so it melted Lu in place of Yb, and only the DFT relaxation tells the two apart. There Yb is trivalent, with its 4f electrons held in the core, so their levels are left out of the gap. Our DFT code has no PAW file of Eu, Gd or Yb with 4f in the core, so VASP calculated these cells. The undoped ones are our DFT code's.", "check_against_measurements": "This method missed its check: for six elements, differences between mean shifts were 0.32 V off, where 0.25 was allowed and predicting no change gives 0.44. That supports a large change's direction, and not its size. The other quantities are unchecked. No measured shift was compared for In. No measured shift was compared for Yb.", "limits": "There is no silicon channel, gate metal or fixed charge, and the layer was put at the interface by hand. The potentials have no explicit long-range electrostatics. PET-MAD's energies favour large dipoles more than r²SCAN's do, so it probably exaggerates differences between layers. The slab's free faces can set its gap. The melt's height is fixed by an assumed volume for each oxide, which the added thickness mostly repeats.", "note": "This is one small glass. Its step scatters from glass to glass by 0.6 to 1.2 V, depending on the layer, so only the mean of many is a prediction. A state's shares are of its weight inside VASP's PAW spheres, and another division would give other shares.", "zero_of_the_shifts": "The blank only adds HfO₂ to HfO₂, which should shift nothing, yet its vacuum step lies 0.26 ± 0.05 V from that of the stack with no layer, for an unknown cause. So the zero of these shifts is unsure by about that much, and those from the blank were mostly more negative than the measured ones. This layer's mean shift is negative from the blank and positive from the stack with no layer, so the calculation doesn't show which way it moves a threshold.", "threshold_shift_of_all_cells_V": {"mean": -0.165, "standard_error": 0.072, "cells": 125, "mean_from_the_stack_with_no_layer": 0.103}, "r2SCAN": {"vacuum_step_hafnia_less_silica_eV": -1.292, "slab_gap_eV": 3.641, "highest_filled_state_shares": {"Si": 0.0, "O": 0.92, "Hf": 0.06, "Yb": 0.01, "In": 0.01}, "lowest_empty_state_shares": {"Si": 0.0, "O": 0.28, "Hf": 0.3, "Yb": 0.06, "In": 0.36}, "threshold_shift_V": -1.013, "largest_force_left_eV_per_angstrom": 0.076, "dopants": {"In": {"effective_coordination_number": 4.32, "oxygen_bond_angstrom": 2.101, "share_of_its_oxygens_on_Si": 0.0, "share_of_its_oxygens_on_Hf": 0.89}, "Yb": {"effective_coordination_number": 5.3, "oxygen_bond_angstrom": 2.218, "share_of_its_oxygens_on_Si": 0.45, "share_of_its_oxygens_on_Hf": 0.64}}, "Si_O_Si_bridges": 43, "oxygens_on_one_Si": 10, "O_O_bonds": 0}, "structure_from_the_learned_potentials": {"cell_angstrom": [10.5, 10.5, 29.0], "elements": "Si O Si Si Si O O Si O O Si O O O O O Si O Si O O O O Si O Si Si O O O O Si O O O Si Si Si O O O Si Si Si Si O Si O O O O O O Si O O Si O O O O O O O O O Si O O Si O O Hf Hf O O O O Hf O Hf O O O O O O O Hf O O O O Hf Hf O O O Hf Hf O O Hf Hf O O O Hf O O O O O O O Hf Hf O Hf O O O O O O O O Hf O Hf O Hf Hf O O Hf O Hf O Hf O Hf Hf O O O O Yb O O O Yb O Yb O O O O In O In Yb Yb Yb", "tags": "00010100000110000111010101100011010000111011011010101100001101001110101121222121112211121121222212212221221122112221221111221112121121122122111111111111111111111111", "positions_angstrom": [[4.517, 4.554, 6.201], [3.075, 4.313, 6.894], [4.161, 9.939, 6.218], [7.714, 9.443, 12.762], [8.043, 7.101, 6.284], [4.332, 0.752, 10.231], [4.951, 3.144, 5.544], [3.866, 0.668, 8.699], [1.1, 3.578, 8.561], [8.564, 9.489, 8.65], [5.426, 1.963, 6.561], [10.149, 9.951, 10.724], [2.236, 9.892, 10.963], [9.339, 2.092, 8.289], [1.422, 2.11, 6.454], [8.844, 5.83, 5.687], [1.598, 0.598, 7.034], [6.238, 8.975, 13.37], [3.739, 10.28, 11.372], [7.601, 9.548, 11.144], [9.036, 8.365, 6.346], [0.298, 0.134, 20.126], [6.899, 2.22, 7.127], [7.977, 5.531, 14.308], [2.257, 0.732, 8.513], [4.795, 5.782, 11.07], [8.866, 9.132, 10.201], [7.51, 6.721, 7.781], [4.508, 1.939, 7.915], [8.569, 0.456, 6.392], [0.611, 6.694, 11.995], [9.511, 7.047, 12.096], [5.689, 4.797, 7.308], [6.802, 2.603, 12.969], [2.621, 10.382, 5.999], [6.006, 6.187, 8.08], [9.541, 4.578, 6.403], [8.461, 1.982, 6.908], [3.152, 6.0, 11.02], [5.557, 6.047, 9.653], [9.094, 7.539, 10.598], [9.264, 9.726, 7.182], [5.737, 3.816, 13.121], [1.926, 5.707, 12.065], [1.624, 3.633, 7.008], [0.688, 3.63, 15.858], [0.89, 0.09, 11.539], [5.227, 0.574, 5.746], [5.162, 4.32, 11.672], [0.638, 4.596, 6.144], [1.537, 4.123, 11.934], [5.017, 7.252, 7.359], [9.01, 8.383, 13.057], [4.91, 8.188, 12.776], [9.304, 4.631, 8.036], [4.519, 5.859, 5.21], [5.155, 7.275, 5.733], [0.322, 10.137, 7.227], [0.931, 10.325, 13.114], [4.566, 8.908, 11.368], [6.736, 7.377, 5.349], [2.483, 5.739, 13.583], [4.384, 8.617, 5.312], [4.37, 9.854, 7.858], [8.739, 5.844, 12.849], [9.838, 3.602, 10.507], [0.318, 3.037, 11.691], [8.979, 3.137, 5.886], [5.357, 6.74, 12.26], [10.008, 3.449, 8.921], [3.89, 0.391, 12.881], [0.988, 1.668, 11.152], [3.696, 2.89, 22.27], [2.114, 6.804, 19.537], [8.94, 1.479, 21.785], [3.698, 1.518, 23.744], [1.949, 4.008, 21.968], [5.912, 0.275, 18.19], [0.198, 2.894, 22.265], [6.098, 5.65, 17.815], [0.151, 9.272, 18.603], [1.077, 5.623, 18.228], [5.445, 1.48, 21.784], [3.694, 6.778, 23.715], [2.17, 1.556, 15.014], [0.333, 6.547, 15.379], [1.27, 0.286, 17.827], [1.952, 9.265, 21.956], [1.899, 1.458, 19.633], [7.667, 9.354, 16.118], [7.197, 4.338, 23.788], [0.204, 2.711, 20.101], [3.693, 4.336, 23.79], [0.2, 8.148, 22.236], [5.445, 5.486, 23.354], [8.945, 4.005, 21.973], [9.524, 7.997, 17.459], [3.703, 9.574, 23.774], [8.95, 0.224, 23.362], [9.14, 1.508, 19.725], [5.445, 4.006, 21.978], [0.199, 4.338, 23.783], [7.2, 8.145, 22.24], [3.964, 9.445, 17.922], [0.196, 6.778, 23.708], [5.442, 6.733, 21.762], [3.593, 2.671, 20.184], [5.472, 6.646, 19.568], [5.454, 9.263, 21.959], [1.949, 6.738, 21.758], [7.9, 0.324, 13.51], [8.866, 10.379, 18.556], [7.194, 1.52, 23.746], [0.201, 9.576, 23.774], [0.199, 1.519, 23.735], [7.618, 0.58, 17.028], [3.701, 8.146, 22.238], [7.194, 6.778, 23.717], [7.152, 4.033, 18.505], [3.809, 7.93, 20.127], [6.48, 5.002, 13.954], [7.175, 2.377, 20.114], [8.941, 6.734, 21.759], [7.204, 9.575, 23.779], [3.686, 5.522, 19.348], [5.264, 7.988, 17.88], [2.148, 8.293, 18.122], [1.948, 5.486, 23.347], [8.701, 5.442, 17.939], [7.194, 2.892, 22.271], [2.089, 2.624, 17.938], [5.243, 1.578, 19.621], [8.946, 5.486, 23.349], [0.19, 7.733, 20.038], [7.204, 7.805, 19.868], [5.452, 0.224, 23.363], [1.953, 1.482, 21.783], [10.324, 5.216, 16.704], [8.949, 9.263, 21.957], [1.952, 0.224, 23.36], [9.579, 0.993, 15.883], [0.862, 1.728, 16.468], [2.551, 10.128, 14.418], [3.843, 10.028, 16.038], [1.308, 8.918, 15.353], [3.682, 8.271, 13.852], [4.526, 3.093, 13.954], [8.616, 2.316, 14.381], [7.09, 5.14, 20.12], [8.724, 4.399, 15.198], [7.971, 6.874, 15.208], [9.669, 8.485, 15.336], [3.6, 0.26, 19.419], [5.761, 1.049, 14.001], [6.811, 1.742, 15.641], [3.132, 5.035, 16.071], [10.128, 2.819, 13.081], [8.546, 2.496, 17.996], [8.857, 6.494, 19.724], [5.354, 3.069, 18.235], [3.526, 4.114, 17.891], [2.531, 3.738, 14.489], [2.431, 6.989, 15.321], [7.272, 7.48, 17.143]]}, "structure_after_r2SCAN": {"cell_angstrom": [10.5, 10.5, 29.0], "elements": "Si O Si Si Si O O Si O O Si O O O O O Si O Si O O O O Si O Si Si O O O O Si O O O Si Si Si O O O Si Si Si Si O Si O O O O O O Si O O Si O O O O O O O O O Si O O Si O O Hf Hf O O O O Hf O Hf O O O O O O O Hf O O O O Hf Hf O O O Hf Hf O O Hf Hf O O O Hf O O O O O O O Hf Hf O Hf O O O O O O O O Hf O Hf O Hf Hf O O Hf O Hf O Hf O Hf Hf O O O O Yb O O O Yb O Yb O O O O In O In Yb Yb Yb", "tags": "00010100000110000111010101100011010000111011011010101100001101001110101121222121112211121121222212212221221122112221221111221112121121122122111111111111111111111111", "positions_angstrom": [[4.517, 4.554, 6.201], [3.075, 4.313, 6.894], [4.161, 9.939, 6.218], [7.808, 9.396, 12.73], [8.043, 7.101, 6.284], [4.372, 0.746, 10.216], [4.951, 3.144, 5.544], [3.866, 0.668, 8.699], [1.1, 3.578, 8.561], [8.564, 9.489, 8.65], [5.426, 1.963, 6.561], [10.226, 9.862, 10.679], [2.328, 9.8, 10.916], [9.339, 2.092, 8.289], [1.422, 2.11, 6.454], [8.844, 5.83, 5.687], [1.598, 0.598, 7.034], [6.342, 8.935, 13.357], [3.818, 10.233, 11.337], [7.66, 9.5, 11.119], [9.036, 8.365, 6.346], [0.508, 0.015, 19.97], [6.899, 2.22, 7.127], [8.089, 5.478, 14.239], [2.257, 0.732, 8.513], [4.877, 5.761, 11.056], [8.913, 9.081, 10.17], [7.51, 6.721, 7.781], [4.508, 1.939, 7.915], [8.569, 0.456, 6.392], [0.678, 6.634, 11.863], [9.583, 6.982, 12.003], [5.689, 4.797, 7.308], [6.924, 2.573, 12.921], [2.621, 10.382, 5.999], [6.006, 6.187, 8.08], [9.541, 4.578, 6.403], [8.461, 1.982, 6.908], [3.254, 6.029, 10.947], [5.635, 6.035, 9.651], [9.127, 7.478, 10.517], [9.264, 9.726, 7.182], [5.847, 3.774, 13.079], [2.006, 5.666, 11.94], [1.624, 3.633, 7.008], [0.85, 3.625, 15.776], [0.974, -0.005, 11.488], [5.227, 0.574, 5.746], [5.229, 4.294, 11.653], [0.638, 4.596, 6.144], [1.675, 4.088, 11.683], [5.017, 7.252, 7.359], [9.104, 8.322, 12.979], [5.021, 8.159, 12.741], [9.304, 4.631, 8.036], [4.519, 5.859, 5.21], [5.155, 7.275, 5.733], [0.322, 10.137, 7.227], [1.023, 10.208, 13.068], [4.695, 8.891, 11.334], [6.736, 7.377, 5.349], [2.54, 5.658, 13.463], [4.384, 8.617, 5.312], [4.37, 9.854, 7.858], [8.81, 5.785, 12.76], [9.868, 3.519, 10.518], [0.46, 2.987, 11.625], [8.979, 3.137, 5.886], [5.463, 6.71, 12.239], [10.008, 3.449, 8.921], [3.96, 0.346, 12.844], [1.062, 1.577, 11.11], [3.89, 2.775, 22.089], [2.34, 6.764, 19.352], [9.133, 1.364, 21.603], [3.892, 1.403, 23.563], [2.143, 3.893, 21.786], [6.106, 0.184, 18.039], [0.391, 2.778, 22.084], [6.34, 5.578, 17.65], [0.37, 9.192, 18.443], [1.338, 5.676, 17.938], [5.638, 1.364, 21.603], [3.888, 6.662, 23.534], [2.253, 1.498, 14.944], [0.468, 6.511, 15.159], [1.412, 0.263, 17.679], [2.145, 9.149, 21.775], [2.099, 1.373, 19.47], [7.887, 9.31, 15.982], [7.39, 4.223, 23.607], [0.394, 2.596, 19.939], [3.887, 4.22, 23.609], [0.394, 8.033, 22.055], [5.638, 5.371, 23.173], [9.139, 3.89, 21.792], [9.724, 7.869, 17.334], [3.896, 9.459, 23.593], [9.143, 0.108, 23.181], [9.343, 1.386, 19.571], [5.638, 3.891, 21.797], [0.392, 4.223, 23.602], [7.393, 8.029, 22.059], [4.208, 9.432, 17.73], [0.39, 6.663, 23.527], [5.636, 6.618, 21.581], [3.789, 2.566, 20.022], [5.655, 6.527, 19.395], [5.648, 9.147, 21.778], [2.143, 6.622, 21.577], [8.017, 0.296, 13.428], [9.065, 10.269, 18.406], [7.388, 1.405, 23.564], [0.395, 9.46, 23.593], [0.392, 1.404, 23.554], [7.842, 0.532, 16.896], [3.894, 8.03, 22.056], [7.388, 6.663, 23.535], [7.349, 3.946, 18.359], [4.019, 7.816, 19.977], [6.573, 4.973, 13.914], [7.37, 2.276, 19.945], [9.134, 6.619, 21.578], [7.397, 9.46, 23.598], [3.879, 5.446, 19.149], [5.403, 7.9, 17.703], [2.376, 8.305, 18.008], [2.142, 5.371, 23.166], [8.965, 5.236, 17.872], [7.388, 2.776, 22.09], [2.263, 2.577, 17.816], [5.435, 1.498, 19.457], [9.14, 5.37, 23.168], [0.411, 7.648, 19.873], [7.397, 7.707, 19.601], [5.645, 0.108, 23.182], [2.146, 1.366, 21.601], [10.479, 5.223, 16.534], [9.143, 9.148, 21.776], [2.146, 0.109, 23.179], [9.724, 0.952, 15.74], [0.964, 1.73, 16.39], [2.654, 10.088, 14.374], [4.09, 10.092, 15.866], [1.488, 8.861, 15.352], [3.78, 8.221, 13.8], [4.649, 3.012, 13.902], [8.76, 2.254, 14.234], [7.222, 5.042, 19.964], [8.853, 4.324, 15.081], [8.155, 6.808, 15.152], [9.852, 8.432, 15.209], [3.795, 0.195, 19.232], [5.842, 1.017, 13.996], [6.985, 1.706, 15.562], [3.328, 4.958, 15.871], [10.415, 2.836, 13.097], [8.752, 2.37, 17.858], [9.072, 6.431, 19.539], [5.548, 2.983, 18.077], [3.728, 4.034, 17.686], [2.626, 3.652, 14.355], [2.572, 6.896, 15.215], [7.441, 7.496, 17.061]]}, "run_times": ["melt and quench of 2 cells with the learned potential PET-MAD, 64 runs (164 atoms): 4,088 to 6,541 s each on 4 vCPUs (AMD EPYC).", "r²SCAN relaxation in VASP, 127 runs (164 atoms): 902 to 9,894 s each on 16 vCPUs (AMD EPYC, Intel Xeon).", "HSE06 single point in VASP, 4 runs (164 atoms): 1,234 to 2,274 s each on 16 vCPUs (AMD EPYC).", "r²SCAN relaxation in VASP, with no result as it passed its time limit: 24,004 s on 16 vCPUs (AMD EPYC)."]}